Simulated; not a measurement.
{"formula": "C24H18N6", "space_group": "P-1", "property": "relaxed structure and formation energy", "method": {"name": "r²SCAN+rVV10", "program": "dft", "known_error": "On molecular and organic crystals with hydrogen in our tests, none with a Hubbard U, it put 14 formation energies 0.1 eV per atom below their measured enthalpies, and made volumes 5% too small, on average. Its competing phases and elements may have used any of our builds. Put on one zero, their energies agreed within 0.13 meV per atom in nine of ten, but about one magnetic run in fifty ended in another state."}, "notes": ["DFT took every step of the relaxation. No distortion of lower symmetry was looked for, except any that an order of spins or orbitals brings, so the crystal may be unstable against one.", "The hull is built from a list of measured and predicted phases of these elements, in the same method. Most of those were relaxed by a learned potential and then loosely by DFT, which in a few left the potential's cell as it was.", "The formation energy leaves out zero-point energy, which matters with so much hydrogen, and in our tests those of compounds rich in N–H bonds lay 0.06 to 0.19 eV per atom below their measured enthalpies.", "The cohesive energy is relative to free atoms, and not to free molecules.", "An organic compound can lie far above the hull and still keep, since its bonds change only over high barriers.", "The groups are judged by their atoms' distances, and leave out bonds to metals.", "A label such as C1 counts that element's sites, in the structure's order.", "The formation energy is relative to graphite, H₂ molecules and N₂ molecules.", "Our list of phases has no other structure of this formula, so none was compared."], "caution": "Some of these results are doubtful; see the notes after them.", "structure": {"cell": {"a": 6.697, "b": 8.496, "c": 9.448, "alpha": 70.18, "beta": 71.23, "gamma": 68.5}, "sites": [["C", "2i", 0.0206, 0.2536, 0.368], ["C", "2i", 0.0447, 0.4147, 0.2744], ["C", "2i", 0.0712, 0.9627, 0.4389], ["C", "2i", 0.1306, 0.0977, 0.3138], ["C", "2i", 0.1751, 0.4204, 0.126], ["C", "2i", 0.215, 0.0461, 0.8017], ["C", "2i", 0.2612, 0.108, 0.1635], ["C", "2i", 0.281, 0.2691, 0.0706], ["C", "2i", 0.3584, 0.0257, 0.6473], ["C", "2i", 0.4139, 0.1624, 0.5343], ["C", "2i", 0.4464, 0.8557, 0.6138], ["C", "2i", 0.4723, 0.5646, 0.704], ["H", "2i", 0.0351, 0.4679, 0.6839], ["H", "2i", 0.0472, 0.0491, 0.8096], ["H", "2i", 0.2195, 0.7001, 0.4232], ["H", "2i", 0.1962, 0.5447, 0.0504], ["H", "2i", 0.2091, 0.1666, 0.8223], ["H", "2i", 0.2748, 0.9353, 0.8932], ["H", "2i", 0.3458, -0.0098, 0.1225], ["H", "2i", 0.3575, 0.2908, 0.5564], ["H", "2i", 0.3808, 0.281, 0.9539], ["N", "2i", 0.0992, 0.7866, 0.4816], ["N", "2i", 0.3939, 0.7216, 0.7245], ["N", "2i", 0.4676, 0.582, 0.3003]], "relaxed_in": "r²SCAN+rVV10", "before_relaxation": {"source": "a measured one from the Crystallography Open Database", "space_group": "P-1", "cell": {"a": 6.899, "b": 8.655, "c": 9.67, "alpha": 70.09, "beta": 69.22, "gamma": 69.33}, "sites": [["C", "2i", 0.0235, 0.2487, 0.3693], ["C", "2i", 0.0457, 0.4083, 0.2756], ["C", "2i", 0.0707, 0.9653, 0.4395], ["C", "2i", 0.1339, 0.0986, 0.3153], ["C", "2i", 0.1767, 0.4148, 0.1288], ["C", "2i", 0.2074, 0.043, 0.8], ["C", "2i", 0.2641, 0.1121, 0.1655], ["C", "2i", 0.2838, 0.2682, 0.0749], ["C", "2i", 0.354, 0.0256, 0.6461], ["C", "2i", 0.4103, 0.159, 0.535], ["C", "2i", 0.4439, 0.8574, 0.6136], ["C", "2i", 0.4725, 0.5717, 0.7003], ["H", "2i", 0.0251, 0.4933, 0.6891], ["H", "2i", 0.0648, 0.0468, 0.804], ["H", "2i", 0.1761, 0.7225, 0.4253], ["H", "2i", 0.194, 0.5196, 0.0642], ["H", "2i", 0.2054, 0.1461, 0.8179], ["H", "2i", 0.258, 0.9472, 0.8769], ["H", "2i", 0.3366, 0.0153, 0.1281], ["H", "2i", 0.3531, 0.2666, 0.5544], ["H", "2i", 0.3703, 0.2772, 0.9752], ["N", "2i", 0.0978, 0.7925, 0.4815], ["N", "2i", 0.3901, 0.7292, 0.723], ["N", "2i", 0.4664, 0.5666, 0.308]]}}, "values": {"formation_energy_eV_per_atom": 0.051, "energy_above_hull_meV_per_atom": 233, "cohesive_energy_eV_per_atom": 5.28, "band_gap_eV": 0.2, "gap_is_direct": false, "least_direct_gap_eV": 0.24, "density_g_per_cm3": 1.41, "volume_Å3_per_atom": 9.55, "magnetic_order": "none", "covalent_groups_of_non_metals_per_formula_unit": {"C14H10N2": 1, "C10H8N4": 1}, "dimensions_of_bonding": 0, "is_polar": false, "nearest_neighbours_Å": {"H–N": 1.02, "C–H": 1.08, "C–N": 1.17, "C–C": 1.36}, "neighbours": {"C1, C3 and C11": "1 N at 1.33 to 1.38 Å and 2 C at 1.39 to 1.45 Å", "C2, C5, C7, C8 and C10": "1 H at 1.08 to 1.09 Å and 2 C at 1.36 to 1.43 Å (C–C–C 118 to 123°)", "C4 and C9": "3 C at 1.36 to 1.49 Å", "C6": "3 H at 1.09 Å and 1 C at 1.49 Å", "C12": "2 N at 1.17 and 1.30 Å (174° apart)", "H1, H2, H4, H5, H6, H7, H8 and H9": "1 C at 1.08 to 1.09 Å", "H3": "1 N at 1.02 Å, facing 1 N at 1.86 Å (N–H···N 167°)", "N1": "1 H at 1.02 Å and 2 C at 1.37 and 1.38 Å (C–N–C 107°)", "N2": "2 C at 1.30 and 1.33 Å (121° apart)", "N3": "1 C at 1.17 Å"}, "lowest_mixture_of_other_formulas": [{"formula": "NH3", "space_group": "P2_13", "share_of_atoms": 0.5, "formation_energy_eV_per_atom": -0.365, "structure_is_from": "the Materials Project"}, {"formula": "C", "share_of_atoms": 0.5}], "energy_above_that_mixture_meV_per_atom": 233}, "measured": ["Measured at 298 K: a = 6.899 Å, b = 8.655 Å, c = 9.670 Å, α = 70.09°, β = 69.22° and γ = 69.33° (Fujisue et al., RSC Adv., 2016; COD 7225353). The relaxed volume is 6.4% smaller. In the measured cell, the relaxed fractional coordinates put every atom but H within 0.13 Å of its measured place, and every H within 0.30 Å. A measured place of H is often rough, above all where it was found with X-rays, which hardly see H and put it too near the atom that it is bonded to.", "Measured: volume 10.20 Å³/atom (298 K, diffraction)."], "notes_on_the_results": {"notes": ["With a gap as narrow as this crystal's, r²SCAN+rVV10 can put the wrong valley lowest, as it does in Ge.", "Its volume ends 6% smaller than in the measured structure from which it began. The calculation leaves out thermal and zero-point expansion.", "The strongest bonds, judged by their lengths, form separate C₁₄H₁₀N₂ and C₁₀H₈N₄ groups, and the shortest contact between those is H–N at 1.86 Å. Between atoms other than H it is N–N at 2.86 Å.", "Started from a learned potential's guess instead, DFT ends with 46 of the 48 atoms over 0.15 Å from the places that are given, by up to 2.01 Å for H, in a cell that is strained by up to 26%. That is 90 meV higher for all 48 atoms together, though on another k-mesh.", "No moments survive from a start with parallel spins.", "The band gap is indirect, from the zone-boundary point k = (0, 0.5, 0.5) to the zone-boundary point k = (0, 0, 0.5). The least direct gap lies at Γ. Here k is in the reciprocal axes of the conventional cell.", "In r²SCAN+rVV10, a gap as narrow as this crystal's is often half the real one, or less."]}, "run_times": {"relaxation_and_ground_state": ["The learned potential PET-MAD, first guess at the structure, which DFT may not use (48 atoms): 72 s on 4 vCPUs (AMD EPYC).", "r²SCAN+rVV10 single point, 6 runs (48 atoms): from 7 s (36 k-points, light settings) to 17 s (3×3×3 k-mesh, spin-polarised) on 16 vCPUs (AMD EPYC), summing to 66 s.", "r²SCAN+rVV10 relaxation, 7 runs (48 atoms): from 14 s (45 k-points, 2 steps) to 74 s (80 k-points, 17 steps) on 16 vCPUs (AMD EPYC), summing to 3.6 min.", "r²SCAN+rVV10 single point with band energies, 2 runs (48 atoms, 60 k-points): 14 s (bands at 21 k-points) and 20 s (bands at 149 k-points) on 16 vCPUs (AMD EPYC).", "Together these used 89 vCPU-minutes."]}}